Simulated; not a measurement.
{"formula": "Sc4MgRu2Ga", "space_group": "R-3m", "property": "optical response and colour of a metal", "method": {"name": "r²SCAN", "program": "dft", "known_error": "In our tests on 21 metals, its reflectance near 633 nm missed the measured one by 4 percentage points in the median, but by 19 to 28 in copper, TiN and AuAl₂, and in an earlier test by 38 in VN."}, "notes": ["The spectrum is that of independent particles, without local fields or spin–orbit coupling. The free electrons' damping isn't calculated, but taken as 0.1 eV. The transitions between bands are smeared by 0.1 eV, and their lifetimes, which would smooth peaks and dips, are left out.", "A reflectance is a flat surface's at normal incidence, and the colour is that of its mirror reflection in daylight. They and ε are means over polarisations. The film is free-standing and has that mean ε, and the sunlight is AM1.5G. The sphere is far smaller than the wavelength, and a value for a range is a mean over photon energy. The dip is the lowest clear local minimum from 390 to 750 nm, and its place is only rough.", "The lowest plasmon is taken as the first energy at which ε₁ rises through zero with an ε₂ under 2, or under 5 if that zero is sharp. The strongest peak of energy loss can lie far higher. Over 8 eV ε₁ often grazes zero, so the plasmon can be many eV wide, and another zero could have counted. Its energy hasn't been tested against measurement."], "structure": {"cell": {"a": 4.654, "c": 22.995}, "sites": [["Sc", "6c", 0, 0, 0.126], ["Sc", "6c", 0, 0, 0.3769], ["Mg", "3a", 0, 0, 0], ["Ru", "6c", 0, 0, 0.25], ["Ga", "3b", 0, 0, 0.5]], "relaxed_in": "r²SCAN", "starting_structure": "a calculated one from the Alexandria database"}, "values": {"unscreened_plasma_energy_of_free_electrons_eV": 2.96, "least_unscreened_plasma_energy_over_polarisations_eV": 2.79, "polarisation_of_plasmon_and_onset": "none, as they are those of the mean ε", "lowest_plasmon_eV": 14.29, "interband_onset_eV": null, "reflectance_percent": {"450 nm": 44, "550 nm": 51, "633 nm": 46, "650 nm": 45}, "permittivity_at_633_nm": {"ε1": 8.9, "ε2": 17}, "dip_in_reflectance": {"wavelength_nm": 710, "reflectance_percent": 42}, "interband_ε2": {"0.5 eV": 76, "0.75 eV": 52, "1 eV": 35, "1.25 eV": 21, "1.5 eV": 15, "2 eV": 17, "3 eV": 14, "5 eV": 7.9}, "colour_CIELAB": {"L*": 76, "a*": -7, "b*": 5, "C*": 8}, "sunlight_absorbed_by_an_opaque_piece_percent": 47, "daylight_through_a_10_nm_film_percent": 22, "width_of_hyperbolic_range_eV": 0.0, "absorption_of_a_small_sphere_in_water_um2_per_um3": {"400 to 700 nm": 13, "700 to 1350 nm": 7.1}, "mean_interband_ε2_from_800_to_2500_nm": 36}, "ground_state": {"method": "r²SCAN", "program": "dft", "energy_above_hull_meV_per_atom": 86, "magnetic_order": "none"}, "notes_on_the_results": {"notes": ["The free electrons' plasma energy is 2.96 eV (3.0 across c and 2.8 along c). The mean ε₁ first rises through zero at 0.30 eV, but with an ε₂ of 94 that is too damped to count as a plasmon. The lowest zero that is sharp, or has little loss, is the plasmon at 14.29 eV.", "Up to 8 eV, the mean ε₂ of the transitions between bands has local peaks of 86 at 0.4 eV, 21 at 2.3 eV and 18 at 3.4 eV. It is already over 1 at 0.3 eV, the lowest energy that is looked at, so no onset is given. A clear window, in which it stays under 1 just above the plasmon, is looked for only where the plasmon lies under 5 eV.", "Between 0.5 and 5 eV, a small sphere of it in water absorbs with its most prominent peak at 1.60 eV, where its cross-section for each volume is 10 μm² per μm³ and ε is 1.8 + 13i for the polarisation that absorbs most. By 5 eV that cross-section has risen further, to 68. The sphere's plasmon needs ε₁ near −3.5 and a small ε₂.", "From 0.37 eV to 0.54 eV, ε₁ is negative for one polarisation and positive for another, and that is the widest of several such stretches. But to count as hyperbolic it has to be larger in size than ε₂ in both, and no such range is 0.05 eV wide. Within that stretch it comes nearest at 0.46 eV, where ε is −13 + 88i across c and 18 + 99i along c."]}, "run_times": {"this_property": ["r²SCAN single point with independent-particle optics (8 atoms, 500 k-points, 124 bands, k·p interpolation between the k-points): 79 s on 4 vCPUs (AMD EPYC)."]}}